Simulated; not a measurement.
{"formula": "Mo2C", "space_group": "Pbcn", "property": "dilute substitutional solute", "of": {"solute": "F", "on_the_site_of": "C"}, "method": {"name": "r²SCAN supercell, relaxed in a fixed cell and corrected for its strain", "program": "dft", "known_error": "In pure non-magnetic metals, plain r²SCAN missed 22 measured heats of solution by 0.13 eV on average and up to 0.5, 32 changes of volume by 0.6 Å³ and up to 3.8, with transition metals' the worst, and 18 bindings with a vacancy by 0.07 eV and up to 0.2, and all three heats at saturation were 0.3 to 0.7 eV too high; no compound was checked."}, "notes": ["One atom of F took the place of one of C in a supercell of 48 atoms that repeats every 9.3 Å, and the atoms were relaxed in the fixed cell.", "No site between the atoms was calculated. Each relaxation kept its starting symmetry, so a lower form with less would have been missed. Zero-point motion and the entropy of vibrations are left out."], "structure": {"cell": {"a": 4.721, "b": 6.053, "c": 5.211}, "sites": [["Mo", "8d", 0.2456, 0.1223, 0.0797], ["C", "4c", 0, 0.3778, 0.25]], "relaxed_in": "r²SCAN", "starting_structure": "a calculated one from the Materials Project"}, "values": {"replaces": "C", "heat_of_solution_from_its_element_eV": 0.99, "chemical_potential_of_the_replaced_atom_for_that_heat_from_its_element_eV": -0.4, "heat_of_solution_at_saturation_eV": 4.45, "change_of_volume_Å3_per_solute_atom": 4.6}, "ground_state": {"method": "r²SCAN", "program": "dft", "energy_above_hull_meV_per_atom": 0, "magnetic_order": "none"}, "notes_on_the_results": {"notes": ["Its heat of solution on C is 0.99 eV, counted from F₂ molecules. That is for the growth of the host that favours the solute most, with a chemical potential, counted from the element at 0 K, of −0.40 eV for C, in equilibrium with elemental Mo. At saturation the heat on C is 4.45 eV, with chemical potentials, counted from the elements at 0 K, of −3.46 eV for F and −0.40 eV for C, in equilibrium with elemental Mo and solid MoF₃ from the Materials Project. The higher that is, the less dissolves there. The other elements' sites weren't calculated, and may be cheaper.", "Relaxing moves the nearest atoms: 6 Mo by 0.16 Å outwards on average. By the cell's stress and the host's bulk modulus, each atom of F would swell the crystal by 4.6 Å³, or 37% of a mean atom's volume. For the fixed cell's strain, 0.02 eV has been taken off its energy there. No moment was put on the solute."]}, "run_times": {"this_property": ["Choice of a supercell: 1 s on 16 vCPUs (Intel Xeon).", "r²SCAN single point (12 atoms, 1,024 k-points): 49 s on 4 vCPUs (Intel Xeon Platinum 8259CL).", "r²SCAN single point, 4 runs: from 7 s (12 atoms, 1,024 k-points) to 2.7 min (48 atoms, 256 k-points) on 16 vCPUs (AMD EPYC), summing to 4.0 min.", "r²SCAN relaxation in a fixed cell, 2 runs (48 atoms, 3×3×3 k-mesh): 31 s (4 steps) and 52 s (7 steps) on 16 vCPUs (AMD EPYC).", "Together these used 90 vCPU-minutes.", "Its runs, timed or not, include those on the perfect crystal, but not any shared ones behind its elements' energies and its competing phases."]}}